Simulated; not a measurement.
{"formula": "RhGeTe", "space_group": "Pbca", "property": "point defect", "of": {"defect": "Sb on Te's site"}, "method": {"name": "r²SCAN supercell at one k-point, searched from several starting structures in PBEsol, corrected for its size, and set against HSE06's band edges", "program": "VASP 6.6.1, with our DFT code for the band edges and the permittivity, and pydefect 0.10.1 for the correction", "known_error": "Twenty-four acceptors' levels were 0.26 eV from measured ones on average, and mostly too deep; formation energies were 0.5 eV off for Schottky and Frenkel pairs, nearly all in halides, and a like calculation of neutral oxygen vacancies was 0.8 eV off."}, "notes": ["Charges from +1 to −1 were calculated, in a supercell of 96 atoms whose images lie 12.8 Å apart. There, at one mean-value k-point, away from Γ, VASP relaxed eight defect structures with PBEsol, and then, with r²SCAN, the best at each charge that the defect held. A relaxation stops, often at its first step in the second functional, once it is predicted to gain under 4 meV more in the first or 8 meV in the second, and that gain is counted. One that runs out of steps may have up to 50 meV left. The size correction (after Kumagai and Oba) uses a static permittivity of 26 to 29 by axis, from our DFT code's perturbation theory with r²SCAN. That functional gives this crystal a direct gap of only 0.49 eV, so the permittivity is a rough one, from a coarse k-mesh that avoids the points of high symmetry.", "This method has missed carriers that trap themselves on low-spin Co in its oxides, so it may miss one on Rh here, and a level near a band edge may in truth be deeper."], "caution": "Some of these results are doubtful; see the notes after them.", "structure": {"cell": {"a": 6.39, "b": 6.423, "c": 11.611}, "sites": [["Rh", "8c", 0.0035, 0.1126, 0.1105], ["Ge", "8c", 0.1549, 0.7322, 0.5699], ["Te", "8c", 0.1161, 0.5022, 0.8261]], "relaxed_in": "r²SCAN", "starting_structure": "a calculated one from the Materials Project"}, "values": {"host_band_gap_eV": 0.66, "stable_charges": [0, -1], "transition_levels": [{"charges": "0/-1", "above_valence_band_eV": 0.08, "below_conduction_band_eV": 0.58, "kind": "probably a shallow acceptor"}], "formation_energy_with_fermi_level_at_valence_band_top_eV": {"0": 0.69, "-1": 0.77}, "formation_energy_with_fermi_level_in_mid_gap_eV": 0.44, "growth_for_these_energies": {"favours_the_defect": "most", "chemical_potentials_from_elements_at_0_K_eV": {"Sb": -0.22, "Te": -0.44}, "in_equilibrium_with": ["elemental Ge", "solid RhGe from the Materials Project", "solid RhSb₃ from the Materials Project"]}, "unpaired_electrons": {"0": 1, "-1": 0}}, "ground_state": {"method": "r²SCAN", "program": "our DFT code", "energy_above_hull_meV_per_atom": 0, "magnetic_order": "none"}, "notes_on_the_results": {"notes": ["Aligned by the mean electrostatic potential, HSE06's valence-band top lies 0.21 eV below r²SCAN's, and its conduction-band bottom 0.08 eV above r²SCAN's, whose gap is 0.37 eV with the supercell's settings. These values leave out spin–orbit coupling, which hardly changes the ground state's gap. Unless it is said below, a deep level stays put while those edges move, so its depth changes by that edge's shift.", "At a charge of 0 the hole has a wide orbital made of the band's own states, so that hole's energy is counted from the valence-band top, and moves with it from r²SCAN to HSE06.", "At a charge of −1, it has 3 Rh at 2.69 to 2.72 Å and 2 Ge at 2.69 to 3.27 Å, where Te had 3 Rh at 2.70 Å and 2 Ge at 2.73 to 3.33 Å. At a charge of 0, with one unpaired electron, it has 3 Rh at 2.69 to 2.73 Å and 2 Ge at 2.69 to 3.27 Å, where Te had 3 Rh at 2.70 Å and 2 Ge at 2.73 to 3.33 Å.", "With the Fermi level at the valence-band top, the formation energy is 0.73 eV at a charge of +1. By these runs that charge is never stable, and in a larger cell the defect may not keep it.", "The level (0/−1) is probably shallow, since nearly all of its depth is the correction for the cell's size. Only the nearest neighbours are listed, so longer bonds may be left out.", "The remaining notes are on the crystal's structure and ground state.", "The ground state's band edges weren't searched for again with spin–orbit coupling, so its gap with that may be too wide.", "In r²SCAN, a gap as narrow as this crystal's is often half the real one, or less."]}, "run_times": {"this_property": ["Our DFT code, r²SCAN single point (24 atoms, 18 k-points): 15 s on 4 vCPUs (Intel Xeon 6975P-C).", "Our DFT code, HSE06 single point with band energies (24 atoms, 54 k-points, bands at 5 k-points): 7.0 min on 32 vCPUs (AMD EPYC).", "Our DFT code, HSE06 single point (24 atoms, 54 k-points): 3.8 min on 32 vCPUs (AMD EPYC).", "Our DFT code, r²SCAN single point with band energies (24 atoms, 75 k-points, bands at 4 k-points): 35 s on 4 vCPUs (Intel Xeon 6975P-C).", "Our DFT code, r²SCAN DFPT permittivity and Born charges with their ground state (24 atoms, 18 k-points): 9.4 min on 16 vCPUs (AMD EPYC).", "Our DFT code, r²SCAN DFPT Γ-point phonons with their ground state (24 atoms, 18 k-points): 90 min on 16 vCPUs (AMD EPYC).", "pydefect, finite-size charge corrections, 8 runs: 2 to 3 s each on 4 vCPUs, summing to 19 s.", "Its runs, timed or not, include those on the perfect crystal, and any on an element, but not those behind its hull of competing phases."]}}